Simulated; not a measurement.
{"formula": "CaCu2In5", "space_group": "Immm", "property": "electric field gradients and quadrupole couplings", "method": {"name": "r²SCAN", "program": "dft", "known_error": "In our tests on 74 crystals, 83 quadrupole couplings of various elements lay typically 10% from the measured ones, and within 25% four times in five, though small ones can be far off."}, "notes": ["The gradients are for atoms at rest. Vzz is the tensor's principal value of largest size. A coupling is the size of eQVzz/h, for the isotope's tabulated quadrupole moment Q (Stone, IAEA, INDC(NDS)-0833, 2021). A site's number counts its element's sites in the structure's order.", "Spin–orbit coupling is left out, which can move the gradients at and beside In. In our tests it moved some heavy elements' by next to nothing, and Bi's in Bi₂Se₃ by over half.", "At Ca, In1 and In2, a coarser mesh of k-points may change the gradient by up to a quarter, or by 0.04 × 10²¹ V/m² where it is small."], "values": {"sites": {"Ca": {"Vzz_1e21_V_per_m2": 1.1, "asymmetry": 0.28, "isotope": "43Ca", "quadrupole_coupling_size_MHz": 1.08, "highest_NQR_line_MHz": 0.23}, "Cu": {"Vzz_1e21_V_per_m2": 1.23, "asymmetry": 0.48, "Vzz_axis": "along a", "isotope": "63Cu", "quadrupole_coupling_size_MHz": 6.54, "highest_NQR_line_MHz": 3.39}, "In1": {"Vzz_1e21_V_per_m2": -11.0, "asymmetry": 0.29, "isotope": "115In", "quadrupole_coupling_size_MHz": 205, "highest_NQR_line_MHz": 33.9}, "In2": {"Vzz_1e21_V_per_m2": -8.18, "asymmetry": 0.34, "isotope": "115In", "quadrupole_coupling_size_MHz": 153, "highest_NQR_line_MHz": 25.2}}}, "structure": {"cell": {"a": 4.311, "b": 7.806, "c": 10.595}, "sites": [["Ca", "2a", 0, 0, 0], ["Cu", "4j", 0.5, 0, 0.2518], ["In", "2d", 0.5, 0, 0.5], ["In", "8l", 0, 0.1975, 0.3485]], "relaxed_in": "r²SCAN", "starting_structure": "a calculated one from the Alexandria database"}, "ground_state": {"method": "r²SCAN", "program": "dft", "energy_above_hull_meV_per_atom": 63, "magnetic_order": "none"}, "notes_on_the_results": {"notes": ["By Löwdin's projections, Cu's d orbitals hold 9.75 electrons, and dxy + dx²−y² − (dxz + dyz)/2 − dz² is 0.00, with z along the axis of Vzz. These counts move charge from anions to cations, so they compare only between sites with like neighbours, and to about 0.03 electron. A positive imbalance makes Vzz more positive, but uneven p orbitals, which aren't counted, often outweigh it.", "The remaining notes are on the crystal's structure and ground state.", "The crystal's relaxation began in space group C2/m with 8 atoms in the primitive cell, and ended within 0.03 Å of the higher symmetry of space group Immm."]}, "run_times": {"this_property": ["r²SCAN single point with electric field gradients, 2 runs (8 atoms): 26 s (1,080 k-points) and 40 s (2,304 k-points) on 16 vCPUs (Intel Xeon).", "r²SCAN single point (8 atoms, 540 k-points): 21 s on 16 vCPUs (Intel Xeon).", "Together these used 23 vCPU-minutes."]}}